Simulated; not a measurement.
{"formula": "Be4Te3Se", "space_group": "P-4m2", "property": "point defect", "of": {"defect": "V on Be's site", "site": ["Be", "2g", 0, 0.5, 0.6103]}, "method": {"name": "HSE06 supercell at one k-point, with the atoms held where r²SCAN left them after a search in PBEsol, and corrected for its size", "program": "VASP 6.6.1, with our DFT code for the band gap and the permittivities, and pydefect 0.10.1 for the correction", "known_error": "Twelve levels of V to Ni in five semiconductors, none an oxide or halide, lay 0.2 eV too near the valence band on average and up to 0.75."}, "notes": ["Where V has a partly filled d or f shell, its levels are less sure, since its structures and spins come from semilocal functionals, and a hybrid too can misplace such a shell.", "Only the nearest neighbours are listed, so longer bonds may be left out.", "The remaining notes are on the crystal's structure and ground state.", "The gap in r²SCAN is typically 20 to 30% too narrow, by our tests.", "With spin–orbit coupling a gap in r²SCAN is usually too narrow, so it needn't be nearer the real one than the gap without."], "caution": "Some of these results are doubtful; see the notes after them.", "values": {"host_band_gap_eV": 2.63, "stable_charges": [1, 0, -1], "transition_levels": [{"charges": "+1/0", "above_valence_band_eV": 0.38, "below_conduction_band_eV": 2.25}, {"charges": "0/-1", "above_valence_band_eV": 2.42, "below_conduction_band_eV": 0.2}]}, "structure": {"cell": {"a": 3.92, "c": 11.049}, "sites": [["Be", "2g", 0, 0.5, 0.13], ["Be", "2g", 0, 0.5, 0.6103], ["Te", "1a", 0, 0, 0], ["Te", "2f", 0.5, 0.5, 0.2595], ["Se", "1d", 0, 0, 0.5]], "relaxed_in": "r²SCAN", "starting_structure": "a calculated one, made by putting other elements into a structure from the Materials Project or the Crystallography Open Database and relaxing it with the learned potential PET-OMat"}, "ground_state": {"method": "r²SCAN", "program": "our DFT code", "energy_above_hull_meV_per_atom": 28, "magnetic_order": "none"}, "notes_on_the_results": {"notes": ["Charges from +3 to −3 were calculated, in a supercell of 64 atoms whose images lie 11.1 Å apart. There, at one mean-value k-point, away from Γ, VASP relaxed 43 defect structures with PBEsol, and then, with r²SCAN, the best at each charge that the defect held. A relaxation stops, often at its first step in the second functional, once it is predicted to gain under 4 meV more in the first or 8 meV in the second, and that gain is counted. One that runs out of steps may have up to 50 meV left. The size correction (after Kumagai and Oba) uses a static permittivity of 8.1 to 8.2 by axis. Of two sites it is on the one that is lowest at a charge of +3, by 0.19 eV in PBEsol. Its other charges were started only there, and on another site its levels may differ.", "VASP then ran HSE06 on four of the defect's structures and on the perfect cell, with the atoms held. Those are the states that were stable in r²SCAN or might become so, with any other spin that lay lowest in PBEsol but that neither of the two could hold, and the hybrid hasn't tested any other charge. The valence-band top is the perfect cell's highest level, moved by r²SCAN's step from its k-point to the true top, and the gap of 2.6 eV is HSE06's by our DFT code. These values leave out spin–orbit coupling, which narrows the ground state's gap by 0.28 eV.", "As the Fermi level rises through the gap, the defect's charge goes from +1 to 0, then −1. (+1/0) lies 0.38 eV above the valence-band top and 2.25 eV below the conduction-band bottom. (0/−1) lies 2.42 eV above the valence-band top and 0.20 eV below the conduction-band bottom.", "Counting from the valence-band top, the study from r²SCAN's energies, in the same gap, has (+1/0) at 0.67 eV; (0/−1) at 2.42 eV.", "At a charge of +1, with two unpaired electrons and 88% of the atoms' spin on one V, it has 2 Se at 2.46 Å and 2 Te at 2.63 Å, where Be had 2 Se at 2.31 Å and 2 Te at 2.43 Å. At a charge of 0, with three unpaired electrons and 94% of the atoms' spin on one V, it has 2 Se at 2.49 Å and 2 Te at 2.69 Å, where Be had 2 Se at 2.31 Å and 2 Te at 2.43 Å, and lies 0.3 Å off the site. At a charge of −1, with four unpaired electrons and 93% of the atoms' spin on one V, it has 2 Se at 2.52 Å and 2 Te at 2.71 to 2.77 Å, where Be had 2 Se at 2.31 Å and 2 Te at 2.43 Å, and lies 0.4 Å off the site.", "In HSE06 some of the charge is in a band at a charge of +3, so that state is left out.", "HSE06 often makes so wide a gap too narrow, by a few tenths of an eV or, in the widest, by over 2 eV, so levels may lie further from one edge or both than is given, and one just inside the true gap may be missed."]}, "run_times": {"this_property": ["Our DFT code, r²SCAN single point (8 atoms, 50 k-points): 6 s on 4 vCPUs (AMD EPYC).", "Our DFT code, HSE06 single point with band energies (8 atoms, 50 k-points, bands at 3 k-points): 40 s on 16 vCPUs (AMD EPYC).", "Our DFT code, r²SCAN single point with band energies (8 atoms, 128 k-points, bands at 4 k-points): 10 s on 4 vCPUs (AMD EPYC).", "Our DFT code, r²SCAN DFPT Γ-point phonons, permittivity and Born charges with their ground state (8 atoms, 100 k-points, further k-points of its own for the field's response): 30 s on 16 vCPUs (AMD EPYC).", "pydefect, finite-size charge corrections, 48 runs: 2 to 4 s each on 4 vCPUs (AMD EPYC), summing to 2.1 min.", "Its runs, timed or not, include those on the perfect crystal, and the semilocal search for the defect's structures."]}}